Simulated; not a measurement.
{"formula": "K2Ca(CO3)2", "space_group": "R-3m", "property": "lattice thermal conductivity", "of": {"temperature_K": 600}, "method": {"name": "the phonons' Boltzmann equation with three-phonon, four-phonon and isotope scattering, and wave-like tunnelling between branches, on forces from r²SCAN", "program": "The DFT code, phono3py 4.13 and FourPhonon 1.3, with our own scripts for the force constants", "known_error": "In our tests near 300 K, some in PBEsol, crystals that were too anharmonic for this method or had imaginary modes came out at 0.3 to 4 times the measured value."}, "notes": ["Wavevectors q are in the reciprocal axes of the conventional cell.", "The remaining notes are on the crystal's structure and ground state.", "The gap in r²SCAN is typically 20 to 30% too narrow, by our tests."], "caution": "Some of these results are doubtful; see the notes after them.", "values": {"conductivity_W_per_m_K": null}, "structure": {"cell": {"a": 5.381, "c": 17.994}, "sites": [["K", "6c", 0, 0, 0.2088], ["Ca", "3a", 0, 0, 0], ["C", "6c", 0, 0, 0.4125], ["O", "18h", 0.1382, 0.8618, 0.5871]], "relaxed_in": "r²SCAN", "starting_structure": "a measured one from the Crystallography Open Database"}, "ground_state": {"method": "r²SCAN", "program": "dft", "energy_above_hull_meV_per_atom": 0, "magnetic_order": "none"}, "notes_on_the_results": {"notes": ["The conductivity isn't settled, since the calculation gives its phonons a mean width of 20.7% of their frequencies, counting none as over 100%, which is too wide for the method, whose limit is 8%. That width may be the method's error, since the crystal has stiff bonds, with phonons up to 1554 cm⁻¹, and where such bonds swing, as in a molecular ion, this method can overstate four-phonon scattering. Without four-phonon scattering, whose calculated rates are unsure once they are so high, the mean width would be 4.8%. The fitted force constants give no imaginary phonon.", "The solution itself came to 0.91 W/(m K), as a mean over directions. That and the figures below may be far off, and count as no values. In our tests, crystals that were too anharmonic mostly came out at 0.4 to 0.9 times their measured conductivities, but CuI at 4 times. The force constants were fitted to the forces in 92 randomly displaced supercells, with Born charges found by perturbation theory with r²SCAN.", "By direction, the solution came to 1.07 W/(m K) in the plane of a and b, and 0.59 along c.", "The heat capacity is 2.57 MJ/(m³ K). In displacements as large as classical thermal motion's, the cubic forces are 20% of the harmonic ones. The strongest bonds set that figure, which says little of a loosely held atom. Over all the modes, most of which carry little heat, the phonons' widths are on average 20.7% of their frequencies, and would be 4.8% without four-phonon scattering. Four-phonon collisions make 61% of the scattering of those that carry the heat.", "Half of the heat is carried by phonons below 70 cm⁻¹, and nine tenths below 291, in a spectrum that reaches 1554 and whose widest gap runs from 361 to 686. Half is carried by free paths of over 1.2 nm, in modes that hold 1.7% of the heat capacity. Half is carried by phonons that are faster than 2.5 km/s, and half by those that live longer than 0.43 ps. These medians follow whichever modes still carry the heat, so more scattering can raise them.", "By frequency, in steps of 50 cm⁻¹ from zero, the shares of the heat are 29, 34, 12, 6, 5, 4 and 5%, with 4% above 350. By branch, counted from the lowest at each wavevector, the first 6 carry 21, 28, 11, 3, 4 and 4%, and the other 27 together 29%.", "These are the 8 modes with the largest shares of the heat on this mesh of 729 wavevectors, each with its number of equivalent wavevectors, its frequency, speed and lifetime, and their joint share: branch 2 at q = (1/9, 0, 0), ×6, 32 cm⁻¹, 3.8 km/s, 2.6 ps, 4.7%; branch 2 at q = (0, 1/9, 1/3), ×6, 33 cm⁻¹, 3.6 km/s, 3.4 ps, 4.2%; branch 2 at q = (1/9, 0, 1/3), ×6, 37 cm⁻¹, 3.7 km/s, 1.7 ps, 2.3%; branch 1 at q = (0, 1/9, 1/3), ×6, 27 cm⁻¹, 2.9 km/s, 2.7 ps, 2.2%; branch 3 at q = (1/9, 0, 0), ×6, 54 cm⁻¹, 6.2 km/s, 0.43 ps, 2.0%; branch 1 at q = (1/9, 0, 0), ×6, 18 cm⁻¹, 2.3 km/s, 3.2 ps, 2.0%; branch 2 at q = (0, 1/9, 2/3), ×6, 43 cm⁻¹, 2.8 km/s, 3.1 ps, 1.9%; branch 3 at q = (1/9, 0, 1/3), ×6, 57 cm⁻¹, 6.1 km/s, 0.51 ps, 1.9%. The modes nearest Γ also stand for the longer waves that the mesh misses, so their shares, and those of the lowest frequencies, depend on the mesh. The four-phonon rates are sampled at random, so the lifetime and share of a mode that is scattered mostly that way can be far off.", "It would be 128% higher without four-phonon scattering, the same with one isotope of each element, and the same by relaxation times, which treat every collision as resisting the flow. The rise without four-phonon scattering is more than those collisions' share suggests, partly since it rests on modes with little other scattering, which are sampled coarsely. Tunnelling between modes gives 61% of it, or 0.55 W/(m K), which is left out of the shares of the heat above. Our own correction for the longest sound waves, which phono3py's mesh samples poorly, gives 4% of the conductivity. In grains of 100 nm, whose walls scatter every phonon, it is 0.90 W/(m K), or 99% as much. That includes 0.55 W/(m K) of tunnelling, which was calculated again with the walls' scattering added to the modes' widths. Of the heat in those grains, tunnelling aside, half is carried below 72 cm⁻¹ and nine tenths below 296, and the lowest three branches carry 58%. With tunnelling, the conductivity within such a grain is 1.06 W/(m K) along a, 1.06 along b and 0.57 along c. Tunnelling isn't calculated again for the mean values without four-phonon scattering and with one isotope of each element, but is held at 0.55 W/(m K).", "By the fitted force constants, the lowest optical mode at Γ is 70 cm⁻¹, with 75% of its kinetic energy on O and 16% on K; and the lowest mode of the waves that double the cell, at q = (0, 0, 3/2), is 60 cm⁻¹, moving the atoms mostly perpendicular to c, with 47% of its kinetic energy on O, 23% on Ca, 18% on K and 12% on C. A mode can be low because its atoms are heavy, so these shares needn't show which atom is held most loosely.", "At 600 K its phonons are strongly damped. Heat then also shifts their frequencies, which is left out, and can change the value by a third or more. The widths and the four-phonon share may be too high, and the conductivity too low, since the crystal has stiff bonds, with phonons up to 1554 cm⁻¹, and where such bonds swing, as in a molecular ion, this method can overstate four-phonon scattering.", "A separate calculation of its harmonic spectrum, by frozen waves, found no imaginary mode at its own wavevectors."]}, "run_times": {"this_property": ["Drawing of randomly displaced supercells: 1 s on 4 vCPUs (Intel Xeon).", "r²SCAN single point, 84 runs: from 9 s (33 atoms, 6 k-points) to 20 s (55 atoms, 6 k-points) on 4 vCPUs (AMD EPYC), summing to 21 min.", "r²SCAN single point, 12 runs (55 atoms): from 7 s to 10 s (both of those: 2×2×2 k-mesh) on 16 vCPUs (AMD EPYC), summing to 96 s.", "r²SCAN DFPT permittivity and Born charges with their ground state (11 atoms, 108 k-points, further k-points of its own for the field's response): 9 s on 16 vCPUs (AMD EPYC).", "phono3py and FourPhonon, phonon Boltzmann transport with three-phonon scattering and randomly sampled four-phonon processes, after a fit of force constants to given forces (11 atoms, 729 three-phonon q-points): 2.7 min on 16 vCPUs (AMD EPYC).", "Together these used 2.6 vCPU-hours."]}}